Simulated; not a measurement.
{"formula": "(VO)2P2O7", "space_group": "Pbcn", "property": "magnetic ground state among collinear orders", "method": {"name": "r²SCAN+U (U = 1 eV on V)", "program": "dft", "known_error": "On oxides and halides with a U in our tests, it told rightly whether a magnet has a net moment or is an antiferromagnet in 158 of 184, missed measured ordered moments by 0.3 μB on average, and gave an order to 10 of 11 that really have none. Its competing phases and elements may have used one too. Put on one zero, their energies agreed within 0.13 meV per atom in nine of ten, but about one magnetic run in fifty ended in another state."}, "notes": ["The moments are spins alone, and a site's is that within a sphere whose radius is about 0.4 of its atom's shortest bond.", "A label such as O5 counts that element's sites, in the structure's order.", "The measured crystal that matches it was made under high pressure, and may be only metastable at normal pressure.", "A U can give moments to a compound with one d electron that really has none, as it does the metal SrVO₃, and VO₂, whose ions really pair."], "caution": "Some of these results are doubtful; see the notes after them.", "structure": {"cell": {"a": 8.396, "b": 9.525, "c": 7.448}, "sites": [["V", "8d", 0.1905, 0.0036, 0.0352], ["P", "8d", -0.0023, 0.2993, 0.543], ["O", "4c", 0, 0.6625, 0.25], ["O", "8d", 0.0001, 0.1368, 0.5282], ["O", "8d", 0.1554, 0.3524, 0.0358], ["O", "8d", 0.1446, 0.3641, 0.4626], ["O", "8d", 0.1808, 0.0316, 0.2489]], "relaxed_in": "r²SCAN+U (U = 1 eV on V)", "starting_structure": "a measured one from the Crystallography Open Database"}, "values": {"magnetic_order": "antiferromagnetic", "kind_of_order_is_decided_in_this_method": true, "net_moment_μB_per_formula_unit": 0.0, "site_moments_μB": {"V": [0.73, -0.73], "O5": [0.13, -0.13]}, "list_of_orders": [{"order": "the ground state's order (spins opposed in all of the V–V pairs at 3.24 Å, none at 3.72 Å and all at 4.87 Å)", "energy_meV_per_magnetic_atom": -5.0}, {"order": "spins opposed in all of the V–V pairs at 3.24 Å, none at 3.72 Å and none at 4.87 Å", "energy_meV_per_magnetic_atom": -5.0}, {"order": "spins opposed in all of the V–V pairs at 3.24 Å, half at 3.72 Å and half at 4.87 Å", "energy_meV_per_magnetic_atom": -4.5}, {"order": "spins opposed in all of the V–V pairs at 3.24 Å, all at 3.72 Å and all at 4.87 Å", "energy_meV_per_magnetic_atom": -4.1}, {"order": "parallel spins", "energy_meV_per_magnetic_atom": 0}]}, "ground_state": {"method": "r²SCAN+U", "program": "dft", "energy_above_hull_meV_per_atom": 7}, "notes_on_the_results": {"notes": ["By their coarse meshes of k-points, the list's energies can be several meV off.", "Spins are opposed in all of the V–V pairs at 3.24 Å and in none at 3.72 Å. The spins form alternating (110) layers, 2.4 to 3.9 Å apart.", "This is the lowest state found from 32 collinear starts. The list's distances and energies, per V, are from rougher runs with fewer k-points, on the structure relaxed from parallel spins. With the full k-points, and relaxed only where that promised a gain, this state lies 5.0 meV per V below parallel spins. Relaxing this order promised next to no gain, so its structure is the one to which the parallel start relaxed. The list leaves out further states, from −4.0 up.", "The electrons with a U may settle in several states, and this is the lowest that a search found in this cell."]}}